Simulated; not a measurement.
{"formula": "Bi2ZnO4", "space_group": "P4_2/mbc", "property": "refractive index and optical absorption", "method": {"name": "r²SCAN by independent particles, moved to HSE06's gap, without excitons, local fields, phonons or spin–orbit coupling", "program": "dft", "known_error": "In our tests on 54 crystals with direct gaps over 1.2 eV, it missed the refractive index measured below the gap by 3% on average, while Abbe numbers were about a quarter too high, and absorption near the edge was often only half the measured."}, "notes": ["If p, d or f levels of Bi form a band edge, spin–orbit coupling mixes them, which can brighten a weak or forbidden transition, though not one that parity forbids, and can shrink the spread between polarisations.", "The onsets share the error of HSE06's gap. In our tests on 150 semiconductors to which it gave 1 to 4 eV, HSE06 missed the measured gap by 0.3 eV on average, and was up to about 1 eV too narrow in ionic ones."], "caution": "Some of these results are doubtful; see the notes after them.", "values": {"refractive_index_at_long_wavelengths": 2.18, "electronic_permittivity": 4.75, "refractive_index_at_589_nm": 2.26, "refractive_index_at_589_nm_by_polarisation": {"across c": 2.27, "along c": 2.25}, "birefringence_at_long_wavelengths": 0.018, "birefringence_at_589_nm": 0.023, "abbe_number": 19, "onset_of_direct_absorption_at_1_per_μm_eV": 3.62, "onset_above_band_gap_eV": 0.04, "onset_of_direct_absorption_at_10_per_μm_eV": 4.22, "direct_absorption_at_589_nm_per_μm": 0, "efficiency_of_an_ideal_solar_cell_0.5_μm_thick_by_direct_absorption_percent": 0.7}, "structure": {"cell": {"a": 8.539, "c": 6.209}, "sites": [["Bi", "8h", 0.1602, 0.1709, 0], ["Zn", "4d", 0, 0.5, 0.25], ["O", "8g", 0.1748, 0.6748, 0.25], ["O", "8h", 0.1443, 0.4125, 0]], "relaxed_in": "r²SCAN", "starting_structure": "a guess, made by putting other elements into another crystal's structure, and relaxing or resizing it with learned potentials"}, "ground_state": {"method": "r²SCAN", "program": "dft", "energy_above_hull_meV_per_atom": 49, "magnetic_order": "none"}, "notes_on_the_results": {"notes": ["Every transition is moved up by 0.93 eV, which makes the least direct gap 3.59 eV, as in HSE06. That is also its band gap, to within 0.02 eV.", "The transition across r²SCAN's least direct gap, at M, is forbidden or nearly so: its Kane energy 2|p|²/m is under 0.01 eV. The first transition at that point whose mean Kane energy is 1 eV or more lies 1.06 eV higher.", "Some polarisation reaches 1 per μm at 3.60 eV, and at 3.90 eV all of them do, a spread of 0.30 eV. By axis, it is first reached at 3.90 eV across c and 3.60 eV along c.", "Up to 11 eV, the mean ε₂, smoothed by 0.1 eV, has a peak of 6.6 at 5.6 eV.", "Spin–orbit coupling, which is left out, narrows the least direct gap by 0.14 eV, and may move the onsets by as much.", "The remaining notes are on the crystal's structure and ground state.", "Without spin–orbit coupling, a wide gap in r²SCAN of an oxide of Bi is typically within about 10% of the measured edge of absorption."]}, "run_times": {"this_property": ["HSE06 single point with band energies (28 atoms, 36 k-points, bands at 6 k-points): 66 s on 16 vCPUs (AMD EPYC).", "r²SCAN single point with independent-particle optics (28 atoms, 54 k-points, 225 bands, k·p interpolation between the k-points): 2.3 min on 4 vCPUs (AMD EPYC).", "r²SCAN single point with independent-particle optics (28 atoms, 54 k-points, 1 k-point for the optics, 47 empty bands): 40 s on 4 vCPUs (AMD EPYC).", "Together these used 30 vCPU-minutes."]}}